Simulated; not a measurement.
{"formula": "C9H7I2Mo", "space_group": "P-1", "property": "electric field gradients and quadrupole couplings", "method": {"name": "r²SCAN+rVV10", "program": "dft", "known_error": "In our tests on 74 crystals, 83 quadrupole couplings of various elements lay typically 10% from the measured ones, and within 25% four times in five, though small ones can be far off."}, "notes": ["The gradients are for atoms at rest. Vzz is the tensor's principal value of largest size. A coupling is the size of eQVzz/h, for the isotope's tabulated quadrupole moment Q (Stone, IAEA, INDC(NDS)-0833, 2021). A site's number counts its element's sites in the structure's order.", "Spin–orbit coupling is left out, which can move the gradients at and beside I. In our tests it moved some heavy elements' by next to nothing, and Bi's in Bi₂Se₃ by over half.", "Our tests had no ²H. Where water or a CH₃, NH₃ or NH₄ group turns, a measured coupling is an average, and can be far smaller."], "caution": "The crystal's structure or ground state is in some doubt; see the notes after the results.", "values": {"sites": {"Mo": {"Vzz_1e21_V_per_m2": 9.81, "asymmetry": 0.62, "isotope": "95Mo", "quadrupole_coupling_size_MHz": 5.22, "highest_NQR_line_MHz": 1.47}, "C1": {"Vzz_1e21_V_per_m2": 3.13, "asymmetry": 0.21}, "C2": {"Vzz_1e21_V_per_m2": 2.99, "asymmetry": 0.18}, "C3": {"Vzz_1e21_V_per_m2": 1.43, "asymmetry": 0.64}, "C4": {"Vzz_1e21_V_per_m2": 2.77, "asymmetry": 0.38}, "C5": {"Vzz_1e21_V_per_m2": 1.59, "asymmetry": 0.54}, "C6": {"Vzz_1e21_V_per_m2": 2.56, "asymmetry": 0.39}, "C7": {"Vzz_1e21_V_per_m2": 1.57, "asymmetry": 0.79}, "C8": {"Vzz_1e21_V_per_m2": 3.21, "asymmetry": 0.17}, "C9": {"Vzz_1e21_V_per_m2": 3.03, "asymmetry": 0.16}, "H1": {"Vzz_1e21_V_per_m2": 2.81, "asymmetry": 0.06, "isotope": "2H", "quadrupole_coupling_size_MHz": 0.194, "highest_NQR_line_MHz": 0.148}, "H2": {"Vzz_1e21_V_per_m2": 3.03, "asymmetry": 0.08, "isotope": "2H", "quadrupole_coupling_size_MHz": 0.209, "highest_NQR_line_MHz": 0.161}, "H3": {"Vzz_1e21_V_per_m2": 3.0, "asymmetry": 0.07, "isotope": "2H", "quadrupole_coupling_size_MHz": 0.207, "highest_NQR_line_MHz": 0.159}, "H4": {"Vzz_1e21_V_per_m2": 2.91, "asymmetry": 0.07, "isotope": "2H", "quadrupole_coupling_size_MHz": 0.201, "highest_NQR_line_MHz": 0.155}, "H5": {"Vzz_1e21_V_per_m2": 2.96, "asymmetry": 0.07, "isotope": "2H", "quadrupole_coupling_size_MHz": 0.205, "highest_NQR_line_MHz": 0.157}, "H6": {"Vzz_1e21_V_per_m2": 2.83, "asymmetry": 0.05, "isotope": "2H", "quadrupole_coupling_size_MHz": 0.196, "highest_NQR_line_MHz": 0.149}, "H7": {"Vzz_1e21_V_per_m2": 2.89, "asymmetry": 0.06, "isotope": "2H", "quadrupole_coupling_size_MHz": 0.2, "highest_NQR_line_MHz": 0.153}, "I1": {"Vzz_1e21_V_per_m2": -54.0, "asymmetry": 0.42, "Vzz_axis": "at 89° to its shortest bond (to Mo)", "isotope": "127I", "quadrupole_coupling_size_MHz": 899, "highest_NQR_line_MHz": 261}, "I2": {"Vzz_1e21_V_per_m2": -53.5, "asymmetry": 0.46, "Vzz_axis": "at 90° to its shortest bond (to Mo)", "isotope": "127I", "quadrupole_coupling_size_MHz": 889, "highest_NQR_line_MHz": 257}}}, "structure": {"cell": {"a": 7.962, "b": 8.438, "c": 8.625, "alpha": 102.43, "beta": 117.06, "gamma": 92.43}, "sites": [["Mo", "2i", 0.0374, 0.3956, 0.3797], ["C", "2i", 0.0107, 0.8776, 0.8144], ["C", "2i", 0.0544, 0.7635, 0.9239], ["C", "2i", 0.1093, 0.3631, 0.1548], ["C", "2i", 0.1469, 0.0168, 0.8625], ["C", "2i", 0.1785, 0.18, 0.334], ["C", "2i", 0.2362, 0.7887, 0.0775], ["C", "2i", 0.2578, 0.3226, 0.3084], ["C", "2i", 0.3172, 0.0421, 0.0176], ["C", "2i", 0.3624, 0.9275, 0.1234], ["H", "2i", 0.113, 0.1044, 0.7813], ["H", "2i", 0.1263, 0.458, 0.0948], ["H", "2i", 0.254, 0.1159, 0.4348], ["H", "2i", 0.273, 0.7021, 0.1595], ["H", "2i", 0.4053, 0.3813, 0.3824], ["H", "2i", 0.4205, 0.1516, 0.0613], ["H", "2i", 0.5009, 0.9507, 0.2426], ["I", "2i", 0.1901, 0.7344, 0.4902], ["I", "2i", 0.2914, 0.4493, 0.7525]], "relaxed_in": "r²SCAN+rVV10", "starting_structure": "a measured one from the Crystallography Open Database"}, "ground_state": {"method": "r²SCAN+rVV10", "program": "dft", "energy_above_hull_meV_per_atom": 178, "magnetic_order": "none"}, "notes_on_the_results": {"notes": ["By Löwdin's projections, I1's p orbital along the axis of Vzz holds 1.96 electrons, and the two across it 1.62 each on average; I2's p orbital along the axis of Vzz holds 1.97 electrons, and the two across it 1.62 each on average. These counts move charge from anions to cations, so they compare only between sites with like neighbours, and to about 0.03 electron. In our tests such counts followed large changes of a gradient, but not always those of about 10%.", "The remaining notes are on the crystal's structure and ground state.", "In our tests on crystals of molecules, so narrow a gap in r²SCAN+rVV10 was typically 25 to 40% narrower than HSE06's."]}, "run_times": {"this_property": ["r²SCAN+rVV10 single point with electric field gradients (38 atoms, 100 k-points): 28 s on 16 vCPUs (AMD EPYC).", "r²SCAN+rVV10 single point (38 atoms, 100 k-points): 47 s on 16 vCPUs (AMD EPYC).", "Together these used 20 vCPU-minutes."]}}